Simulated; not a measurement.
{"formula": "BaRuO3", "space_group": "R-3m", "property": "relaxed structure and ground state", "method": {"name": "AM05", "program": "VASP 6.6.1", "in_general": "The crystal is relaxed with density functional theory in VASP, a plane-wave PAW code, using AM05, a GGA functional, with spin. DFT starts from a learned potential's guess (PET-MAD or PET-OMat) where that lies near the starting structure, and from the starting structure too where the guess goes far. A few collinear magnetic orders are tried wherever a moment survives, and the relaxation keeps the starting symmetry unless such an order lowers it. All this is at 0 K, for perfectly ordered crystals, without zero-point energy, spin–orbit coupling, a Hubbard U or long-range dispersion forces. VASP gives the energies, forces and stresses, and our own optimiser moves the atoms and the cell, with the stress corrected for the finite cutoff."}, "structure": {"cell": {"a": 5.706, "c": 21.547}, "sites": [["Ba", "3a", 0, 0, 0], ["Ba", "6c", 0, 0, 0.2194], ["Ru", "3b", 0, 0, 0.5], ["Ru", "6c", 0, 0, 0.383], ["O", "9e", 0.5, 0, 0], ["O", "18h", 0.1558, 0.8442, 0.5588]], "relaxed_in": "AM05", "starting_structure": "a calculated one from the Materials Project", "before_relaxation": {"space_group": "R-3m", "cell": {"a": 5.795, "c": 21.589}, "sites": [["Ba", "3a", 0, 0, 0], ["Ba", "6c", 0, 0, 0.2179], ["Ru", "3b", 0, 0, 0.5], ["Ru", "6c", 0, 0, 0.3831], ["O", "9e", 0.5, 0, 0], ["O", "18h", 0.156, 0.844, 0.5585]]}}, "values": {"volume_Å3_per_atom": 13.5, "density_g_per_cm3": 7.04, "band_gap_eV": 0.0, "magnetic_order": "none"}, "notes_on_the_results": {"notes": ["Relaxed BaRuO₃: space group R-3m, 15 atoms in the primitive cell, 13.50 Å³ per atom, 7.04 g/cm³", "Neighbours: Ba1 has 12 O (6 at 2.85 and 6 at 2.91 Å) [BaO₁₂ cuboctahedron]. Ba2 has 12 O (6 at 2.86, 3 at 2.96 and 3 at 2.98 Å) [BaO₁₂ anticuboctahedron]. Ru1 has 6 O at 1.99 Å [RuO₆ octahedron, angles 84 to 96°]. Ru2 has 6 O (3 at 1.96 and 3 at 1.99 Å) [RuO₆ octahedron, angles 84 to 93°]. O1 has 2 Ru at 1.96 Å (180° apart) and 4 Ba (2 at 2.85 and 2 at 2.96 Å). O2 has 2 Ru at 1.99 Å (79° apart) and 4 Ba (2 at 2.86, 1 at 2.91 and 1 at 2.98 Å). The shortest Ru–Ru distance is 2.52 Å and Ba–Ru 3.46 Å.", "Elemental O couldn't be calculated in AM05, so there is no formation energy.", "Magnetism: no moments. No lower state came from starting with parallel or opposed spins. The first, coarse run had moments, which died in the relaxation.", "Band gap (AM05): none, so it is a metal. The density of states at the Fermi level, averaged over about 0.1 eV, is 0.46 per eV per atom."]}, "run_times": {"this_calculation": ["VASP, AM05 single point, 10 runs: from 33 s (15 atoms, 108 k-points, light settings) to 6.0 min (30 atoms, 54 k-points, spin-polarised, light settings) on 32 vCPUs, summing to 18 min.", "The learned potential PET-OMat, finite-difference Hessian to precondition DFT's relaxation, 2 runs (15 atoms): 11 to 13 s each on 4 vCPUs (Intel Xeon).", "VASP, AM05 relaxation, 2 runs (15 atoms, 108 k-points, spin-polarised, 5 steps): 5.6 to 6.8 min each on 32 vCPUs (AMD EPYC).", "VASP, AM05 single point with band energies (15 atoms, 245 k-points, bands at 90 k-points): 2.8 min on 32 vCPUs (AMD EPYC).", "Together these used 18 vCPU-hours."]}}